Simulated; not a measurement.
{"formula": "PbY2O4", "space_group": "Fd-3m", "property": "refractive index and optical absorption", "method": {"name": "r²SCAN with spin–orbit coupling, by independent particles, with the shift that would give HSE06's gap without the coupling, and without excitons, local fields or phonons", "program": "dft", "known_error": "In our tests it missed 15 measured gaps of compounds of Tl, Pb or Bi by 0.4 eV on average, mostly too low, and eight refractive indices were 4% too high."}, "notes": ["Each transition is smeared by 0.1 eV, which limits how well an onset is placed.", "The remaining notes are on the crystal's structure and ground state.", "The gap in r²SCAN is typically 20 to 30% too narrow, by our tests.", "With spin–orbit coupling a gap in r²SCAN is usually too narrow, so it needn't be nearer the real one than the gap without."], "values": {"refractive_index_at_long_wavelengths": 2.1, "electronic_permittivity": 4.4, "refractive_index_at_589_nm": 2.18, "abbe_number": 16, "onset_of_direct_absorption_at_1_per_μm_eV": 3.71, "onset_above_band_gap_eV": 0.18, "onset_of_direct_absorption_at_10_per_μm_eV": 3.71, "direct_absorption_at_589_nm_per_μm": 0, "efficiency_of_an_ideal_solar_cell_0.5_μm_thick_by_direct_absorption_percent": 0.5}, "structure": {"origin_choice": 2, "cell": {"a": 9.803}, "sites": [["Pb", "8a", 0.125, 0.125, 0.125], ["Y", "16d", 0.5, 0.5, 0.5], ["O", "32e", 0.2678, 0.2678, 0.2678]], "relaxed_in": "r²SCAN", "starting_structure": "a calculated one from the Open Quantum Materials Database"}, "ground_state": {"method": "r²SCAN", "program": "dft", "energy_above_hull_meV_per_atom": 96, "magnetic_order": "none"}, "notes_on_the_results": {"notes": ["Every transition is moved up by 0.64 eV, which without the coupling would make the least direct gap 4.12 eV, as in HSE06. The coupling narrows r²SCAN's least direct gap by 0.40 eV, to 3.07 eV, which the shift makes 3.71 eV. It narrows r²SCAN's band gap by 0.57 eV, and the same change turns the 4.10 eV in HSE06 into 3.53 eV.", "Up to 11 eV, the mean ε₂, smoothed by 0.1 eV, has peaks of 3.6 at 4.0 eV and 6.2 at 7.0 eV.", "Without the coupling, by the same functional and shift, absorption would reach 1 per μm at 4.12 eV, which is 0.02 eV above its band gap of 4.10 eV; the index at 589 nm would be 2.14; the Abbe number would be 20.2; a film's efficiency would be 0.0%."]}, "run_times": {"this_property": ["r²SCAN single point (14 atoms, 4×4×4 k-mesh): 5 s on 4 vCPUs (Intel Xeon).", "HSE06 single point with band energies (14 atoms, 3×3×3 k-mesh, bands at 7 k-points): 12 s on 16 vCPUs (Intel Xeon).", "r²SCAN+SOC single point with band energies (14 atoms, 4×4×4 k-mesh, with a search for the band edges over many further k-points): 10 s on 16 vCPUs (Intel Xeon).", "r²SCAN+SOC single point with independent-particle optics (14 atoms, 4×4×4 k-mesh, 24×24×24 k-mesh for the optics, 256 bands): 17 min on 16 vCPUs (Intel Xeon).", "r²SCAN single point with independent-particle optics (14 atoms, 4×4×4 k-mesh, 24×24×24 k-mesh for the optics, 128 bands): 66 s on 16 vCPUs (Intel Xeon).", "r²SCAN single point with independent-particle optics (14 atoms, 4×4×4 k-mesh, 128 bands, k·p interpolation between the k-points): 25 s on 4 vCPUs (Intel Xeon).", "Together these used 4.9 vCPU-hours."]}}